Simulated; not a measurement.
{"formula": "Pd3Zn", "space_group": "I4/mmm", "property": "Bader charges", "method": {"name": "r²SCAN, with Bader's analysis of the density", "program": "our DFT code", "known_error": "In our tests on over 100 crystals, our DFT code's and VASP's mean charges of an element differed by 0.01 e in the median, and by about 0.3 e at most, in perchlorates, where our DFT code's match a calculation with all the electrons."}, "notes": ["A Bader charge is not an oxidation state: in a salt it's usually smaller, and in an alloy it also counts how the atoms share the space.", "Our own script averages the atoms' charges, and gives any maximum of the density on a bond between two like atoms of a non-metal or metalloid to those atoms.", "Electrons between the atoms, as in an electride, count as an atom's unless the density has a maximum there."], "caution": "The crystal's structure or ground state is in some doubt; see the notes after the results.", "values": {"mean_charges_e": {"Pd": -0.19, "Zn": 0.57}, "mean_basin_volumes_Å3": {"Pd": 15.6, "Zn": 11.2}}, "structure": {"cell": {"a": 3.861, "c": 15.572}, "sites": [["Pd", "4c", 0, 0.5, 0], ["Pd", "4d", 0, 0.5, 0.25], ["Pd", "4e", 0, 0, 0.1257], ["Zn", "4e", 0, 0, 0.3765]], "relaxed_in": "r²SCAN", "starting_structure": "a calculated one from the Alexandria database"}, "ground_state": {"method": "r²SCAN", "program": "our DFT code", "energy_above_hull_meV_per_atom": 25, "magnetic_order": "ferromagnetic", "kind_of_order_is_decided_in_this_method": false}, "notes_on_the_results": {"notes": ["The remaining notes are on the crystal's structure and ground state.", "The magnetic order is undecided, since the lowest states are too close to rank with confidence. DFT often gives a metal weak moments that the real one lacks, so this one's may not be real."]}, "run_times": {"this_property": ["Our DFT code, r²SCAN single point with Bader charges (8 atoms, 800 k-points, spin-polarised): 2.4 min on 4 vCPUs (Intel Xeon)."]}}